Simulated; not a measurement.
{"formula": "RbZn2P3O10", "space_group": "C2/c", "property": "band gap", "method": {"name": "HSE06, without phonons or spin–orbit coupling, but for the values that name the coupling", "program": "dft"}, "notes": ["Coordinates of k are in the reciprocal axes of the conventional cell."], "structure": {"cell": {"a": 12.581, "b": 9.235, "c": 9.42, "beta": 115.89}, "sites": [["Rb", "4e", 0, 0.2026, 0.25], ["Zn", "8f", 0.2312, 0.048, 0.0514], ["P", "4e", 0, 0.6002, 0.25], ["P", "8f", 0.1657, 0.1926, 0.7268], ["O", "8f", 0.0483, 0.2956, 0.6576], ["O", "8f", 0.0985, 0.4873, 0.8703], ["O", "8f", 0.1462, 0.0782, 0.8285], ["O", "8f", 0.1638, 0.1313, 0.5769], ["O", "8f", 0.2289, 0.21, 0.1821]], "relaxed_in": "r²SCAN", "starting_structure": "a guess, made by putting other elements into another crystal's structure, and relaxing or resizing it with learned potentials"}, "values": {"band_gap_eV": 6.31, "gap_type": "indirect", "valence_top_at": "zone-boundary point k = (0, 0, 0.5)", "conduction_bottom_at": "Γ", "least_direct_gap_eV": 6.35, "least_direct_gap_at": "Γ", "band_gap_with_spin_orbit_eV": 6.31}, "ground_state": {"method": "r²SCAN", "program": "dft", "energy_above_hull_meV_per_atom": 0, "band_gap_eV": 5.02, "magnetic_order": "none"}, "notes_on_the_results": {"notes": ["Spin–orbit coupling doesn't change the gap in r²SCAN on this structure, and so is taken not to change HSE06's."], "on_the_method": {"known_error": "In our tests on 19 crystals other than halides to which it gave over 6 eV, HSE06 missed the measured gap, mostly an edge of absorption, by 0.65 eV on average, and was usually too narrow."}}, "run_times": {"this_property": ["HSE06 single point with band energies (32 atoms, 12 k-points, bands at 4 k-points): 37 s on 16 vCPUs (Intel Xeon).", "r²SCAN+SOC single point with band energies (32 atoms, 24 k-points, with a search for the band edges over many further k-points): 51 s on 16 vCPUs (Intel Xeon).", "Together these used 23 vCPU-minutes.", "Of these, the runs added for a study of the band edges with spin–orbit coupling (methods run: r²SCAN+SOC) used 14 vCPU-minutes.", "A calculation may also rest on runs that weren't added for it."]}}